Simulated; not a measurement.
{"material": "amorphous Al₈₅W₁₅ oxide", "nominal_atomic_percent": {"Al": 31.19, "O": 63.3, "W": 5.5}, "how_its_cells_were_made": "The learned potential PET-MAD-S 1.6 cooled 6 melts of about 103 atoms (starting temperature 3000 to 3600 K) at 66 to 79 K/ps, with its pressure corrected to DFT's, to 45% of their starting temperature, and then to 300 K in a few ps. VASP, in r²SCAN+rVV10 without spin, then relaxed each glass's atoms and volume at 0 K. Springs kept the hot anions from pairing. So fast a quench leaves more disorder than a real glass has, and the composition may really crystallise or unmix.", "cell": "Number 5 of 6. One cell's values scatter about the glass's.", "atoms_in_the_cell": {"Al": 32, "O": 63, "W": 5}, "structure": {"method": "A learned potential's quench, last relaxed in r²SCAN+rVV10 by our DFT code.", "cubic_cell_side_angstrom": 10.395, "positions_angstrom": {"Al": [[1.82, 6.74, 6.21], [0.75, 0.69, 10.24], [5.89, 8.41, 5.32], [8.6, 2.27, 4.58], [8.4, 7.43, 0.73], [9.3, 7.2, 7.08], [6.19, 4.04, 8.03], [2.53, 3.95, 5.12], [8.01, 5.17, 5.35], [6.7, 9.21, 2.53], [1.1, 8.97, 2.58], [5.19, 7.44, 0.67], [7.94, 10.38, 6.75], [5.93, 5.18, 2.57], [5.93, 0.86, 4.58], [1.23, 1.86, 2.91], [8.76, 5.36, 8.93], [1.16, 1.79, 7.46], [3.53, 10.31, 3.51], [4.93, 5.96, 6.55], [8.11, 9.99, 10.16], [5.76, 3.83, 4.87], [8.71, 2.26, 8.86], [0.41, 9.35, 7.54], [0.12, 4.07, 6.55], [6.46, 7.7, 8.59], [0.03, 5.91, 1.59], [3.93, 2.51, 2.88], [8.86, 7.76, 3.89], [0.1, 0.23, 4.8], [5.31, 0.45, 1.13], [0.75, 8.4, 10.34]], "O": [[8.09, 2.48, 2.77], [9.41, 8.33, 9.93], [6.31, 0.47, 2.88], [1.28, 4.73, 0.84], [6.79, 7.13, 10.38], [9.22, 5.73, 0.21], [0.88, 7.44, 1.55], [10.04, 2.68, 7.73], [5.14, 5.41, 8.31], [2.92, 8.66, 2.56], [4.19, 4.34, 5.65], [1.16, 2.03, 1.14], [5.32, 2.58, 8.32], [4.39, 0.55, 9.97], [4.25, 1.4, 4.41], [3.26, 6.5, 7.18], [8.85, 6.73, 5.38], [7.53, 1.3, 7.88], [9.42, 0.74, 9.65], [6.92, 4.59, 1.25], [6.54, 10.04, 5.74], [1.71, 1.92, 9.18], [2.85, 5.74, 3.28], [1.3, 5.21, 5.57], [2.69, 4.46, 9.03], [9.07, 9.07, 7.12], [1.89, 7.15, 9.53], [7.96, 6.74, 8.16], [5.9, 7.55, 6.88], [6.79, 0.89, 0.12], [5.23, 6.78, 2.38], [0.82, 9.84, 1.1], [4.69, 0.06, 7.42], [9.92, 5.4, 7.59], [1.71, 0.2, 3.62], [2.38, 7.75, 4.91], [6.77, 2.37, 5.01], [10.19, 8.98, 3.92], [4.08, 5.94, 0.39], [7.18, 8.29, 3.96], [1.65, 2.96, 6.3], [4.93, 6.75, 4.88], [9.14, 2.99, 0.16], [8.88, 0.73, 5.46], [2.36, 3.04, 3.55], [6.99, 5.02, 3.96], [9.13, 3.82, 5.39], [6.9, 9.45, 8.8], [4.63, 7.8, 9.27], [3.83, 0.94, 2.05], [5.36, 9.07, 1.35], [6.55, 4.74, 6.36], [4.63, 9.13, 4.25], [7.78, 3.9, 8.73], [8.95, 6.86, 2.38], [9.85, 4.47, 2.54], [3.62, 3.24, 1.01], [8.01, 9.13, 1.38], [5.07, 3.77, 3.18], [0.65, 7.69, 7.05], [0.91, 0.28, 6.49], [1.16, 9.69, 9.06], [10.23, 1.79, 3.88]], "W": [[3.44, 6.33, 9.15], [5.61, 0.79, 8.66], [8.49, 3.74, 1.61], [2.17, 3.42, 0.07], [3.61, 7.25, 3.64]]}}, "density": {"method": "The volume that VASP's r²SCAN+rVV10 gave after the learned potential's quench.", "known_error": "It was 4% from the measured density (root mean square) in 45 oxide glasses and dense films.", "g_per_cm3": 4.12}, "thermal_conductivity": {"method": "Calculated by the harmonic theory of Allen and Feldman, in r²SCAN+rVV10 without spin, by our plane-wave PAW DFT code. That relaxed the cell's atoms again at its volume, to 0.003 eV/Å, and found its force constants by perturbation theory, at 500 eV and Γ. They were interpolated to 4×4×4 wavevectors, with the long-ranged forces of the Born charges. A mode's diffusivity sums its couplings to the others by the heat flux, and we gave that sum's delta function a Gaussian's standard deviation of 1.5 meV, which is four spacings of the lower half of the modes. The modes have Bose–Einstein statistics, and the structure is frozen at every temperature. Anharmonicity, the long free paths of sound waves, any electrons' heat and a film's interfaces are left out.", "known_error": "It usually reads low, and it failed its check on films. For about 55 bulk oxide glasses at room temperature, it gave a median 0.8 of the measured value, and 0.65 to 1.1 for eight in ten. About a quarter of those were measured as diffusivities, which we multiplied by our own heat capacities. For 19 oxide and nitride films the median was 0.8 too, but that range was 0.5 to 1.6, and it predicted the changes between one laboratory's films no better than assuming none. In–Zn and In–Ga–Zn oxides read 0.45 to 0.75, and no oxide of Hf or Zr could be checked. Other temperatures are nearly unchecked, and the cold values can be much lower still, as Si₃N₄'s was at 100 K.", "at_300_k_w_per_m_k": 1.12, "along_x_y_and_z_at_300_k_w_per_m_k": [0.999, 1.23, 1.12], "by_temperature_w_per_m_k": {"100 K": 0.4, "150 K": 0.653, "200 K": 0.855, "250 K": 1.01, "300 K": 1.12, "400 K": 1.27, "500 K": 1.35, "600 K": 1.4}}, "dielectric_response": {"method": "Perturbation theory in r²SCAN+rVV10 by our DFT code, on a shifted 2×2×2 mesh, with the ions' part from the harmonic modes at Γ. One soft mode can dominate that part in a cell.", "known_error": "These weren't themselves checked against measurements. In 356 oxide cells both constants were a median 2% above those of a method in VASP, whose static constant erred by about 25% against measured oxides. That one was 1.6 to 1.8 times too high for five of nine films with much La or Zr, and only 0.4 to 0.6 of the four highest measured constants, those of Nb₂O₅, SrTa₂O₆, LaLuO₃ and a bismuth borate.", "electronic_dielectric_constant": 3.07, "static_dielectric_constant": 9.08, "mean_born_charges_e": {"Al": 2.88, "O": -1.86, "W": 4.97}}, "run_times": ["r²SCAN+rVV10 relaxation, perturbation theory with a field and Allen–Feldman sums in our DFT code (100 atoms): 365 s on 16 vCPUs (AMD EPYC)."]}